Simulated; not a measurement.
{"material": "amorphous Sb₁₆Te₇₀Se₁₄", "family": "selector and phase-change alloys", "design": {"base": "Te", "second": "Sb", "second_percent": 16, "third": "Se", "third_percent": 14, "fourth": null, "fourth_percent": 0}, "nominal_atomic_percent": {"Sb": 16.0, "Se": 14.0, "Te": 70.0}, "method": "One cell of this glass, which learned potentials quenched from the melt and DFT then relaxed. One cell's values scatter about the glass's. The melts were cooled under a load, which was chosen to bring six trial glasses near their measured densities. So fast a quench leaves more disorder than a real glass has, and the composition may really crystallise or unmix. VASP then calculated the cells in r²SCAN+rVV10 at one k-point, without spin. A cell counts as relaxed if no force is over 0.15 eV/Å. A learned potential proposes how the ions follow a strain or a field, and directions in which it slides are pinned. That can leave one cell's modulus a fifth too high. The moduli are Voigt's averages, an upper bound. Neighbours are counted within 0.4 Å of the sum of their covalent radii but not across four-membered rings, and their means are over the atoms. The mean bond length averages each kind of bond's median. The formation energy is from the elements' crystals and molecules, whose runs had their own cutoff and k-meshes, with no correction. The electrons' responses are plain r²SCAN's. The spectrum is of independent electrons on a finer mesh, with the empty bands raised by HSE06's shift. Tauc's line is fitted where α is 100,000 to 400,000 per cm. The index is at 1550 nm, from that spectrum alone. The index leaves out the defects' absorption, below the Tauc gap or under 0.25 eV in r²SCAN. A nearly gapless cell's index can be a fifth from the others'.", "check_against_measurements": {"summary": "Against measurements on chalcogenide films and glasses, this method's mean error, and its root-mean-square error in a change, were: density 3% low and 4% (32 cases, and 1 with no value); Young's modulus 14% low and 20% (32 cases); index 7% high and 11% (18 cases); dielectric constant κ 4% high and 24% (8 cases, and 2 with no value); Tauc gap 22% low and 29% (27 cases). Over amorphous materials of all sorts, they were 1% high and 2% for 50 bond lengths, and 1% high and 13% for 53 coordination numbers. Between like materials the Tauc gap did no better than predicting no change. There were too few cases to judge dielectric constant κ. No formation energy or thermal conductivity was compared.", "properties": {"density": {"bar": "met", "least_change_taken_as_resolved": "10%"}, "Young's modulus": {"bar": "missed, with an error in a change of 20%, against a bar of 13% and 44% for predicting no change", "least_change_taken_as_resolved": "22%"}, "refractive index": {"bar": "missed, with an error in a change of 11%, against a bar of 3.5% and 22% for predicting no change", "least_change_taken_as_resolved": "13%"}, "mean bond length": {"bar": "missed, with an error in a change of 2.7% among films, against a bar of 2% and 22% for predicting no change", "least_change_taken_as_resolved": "4%"}, "mean coordination number": {"bar": "missed, with an error in a change of 13% (15% among films), against a bar of 10% and 69% for predicting no change", "least_change_taken_as_resolved": "17%"}}, "failed": {"Tauc gap, between like materials": "an error in a change of 29%, against a bar of 9% and 24% for predicting no change"}}, "atoms_in_the_cell": {"Sb": 16, "Se": 14, "Te": 70}, "density_g_per_cm3": 5.686, "youngs_modulus_gpa": 20.574, "mean_coordination": 2.5, "mean_bond_length_angstrom": 2.829, "formation_energy_ev_per_atom": 0.04, "bulk_modulus_gpa": 16.918, "shear_modulus_gpa": 7.929, "failures": [], "structure_from_the_learned_potential": {"cubic_cell_side_angstrom": 14.995, "positions_angstrom": {"Sb": [[7.761, 10.88, 12.595], [0.706, 8.842, 2.509], [14.472, 3.511, 5.204], [9.114, 10.923, 7.153], [6.748, 8.886, 9.389], [10.19, 13.878, 12.812], [3.707, 12.017, 7.166], [14.842, 3.005, 9.39], [12.673, 7.382, 4.997], [2.45, 1.893, 6.488], [1.71, 12.938, 13.789], [10.975, 3.498, 10.888], [14.382, 11.048, 5.983], [13.222, 13.446, 10.125], [13.778, 4.969, 1.541], [7.633, 1.141, 10.712]], "Se": [[1.851, 10.631, 14.981], [7.656, 13.614, 12.163], [6.585, 10.086, 7.078], [10.28, 11.074, 13.432], [9.56, 1.667, 12.416], [12.688, 1.602, 10.489], [9.251, 11.573, 4.636], [1.715, 2.423, 4.075], [13.133, 2.685, 3.134], [1.449, 13.22, 7.788], [12.097, 11.949, 7.341], [8.841, 10.063, 10.366], [1.356, 14.715, 0.674], [10.669, 13.125, 10.358]], "Te": [[10.556, 0.774, 7.308], [13.62, 6.068, 12.329], [3.639, 1.811, 12.077], [5.097, 3.374, 5.954], [13.56, 10.704, 10.985], [3.388, 7.722, 2.028], [1.751, 13.368, 10.353], [8.796, 2.385, 1.413], [12.085, 8.791, 0.524], [2.217, 10.296, 4.971], [6.154, 4.536, 0.588], [3.893, 0.421, 0.899], [3.688, 5.256, 4.393], [11.926, 8.896, 8.84], [8.187, 6.569, 8.701], [4.918, 7.32, 5.761], [10.64, 13.403, 1.988], [5.344, 6.842, 12.42], [10.07, 8.227, 6.72], [10.5, 4.023, 3.791], [14.26, 8.348, 7.445], [5.602, 10.207, 3.536], [4.586, 13.542, 13.74], [13.026, 5.176, 9.059], [3.446, 3.729, 0.645], [0.296, 6.5, 4.113], [11.107, 0.982, 0.826], [8.126, 5.317, 4.757], [5.883, 1.848, 3.816], [9.017, 3.057, 8.838], [4.143, 13.838, 4.998], [2.534, 6.278, 14.764], [4.613, 11.018, 12.02], [3.772, 7.766, 10.017], [7.463, 13.802, 2.577], [10.898, 7.618, 13.136], [11.809, 4.637, 6.551], [0.967, 4.476, 12.525], [6.518, 0.266, 6.482], [9.79, 5.355, 14.192], [8.788, 1.359, 5.204], [14.638, 7.577, 0.036], [0.255, 2.872, 14.731], [1.775, 4.508, 7.587], [4.4, 1.81, 9.415], [6.164, 2.47, 12.934], [12.896, 10.037, 3.735], [7.064, 0.438, 0.307], [5.637, 11.901, 1.322], [7.072, 6.414, 2.499], [1.958, 12.773, 3.444], [1.359, 10.49, 10.884], [13.426, 14.653, 12.716], [8.246, 9.343, 3.611], [1.088, 7.404, 10.89], [13.656, 12.172, 14.084], [11.259, 6.518, 2.401], [13.491, 13.289, 1.686], [4.18, 4.657, 9.261], [7.34, 8.414, 14.374], [2.737, 8.203, 7.193], [6.903, 5.157, 10.835], [14.387, 1.337, 7.114], [14.592, 13.818, 4.646], [11.484, 13.689, 5.566], [4.303, 9.634, 14.508], [7.771, 13.769, 8.551], [12.175, 3.778, 14.376], [9.142, 10.271, 0.886], [5.113, 13.359, 9.461]]}}, "structure_relaxed_by_dft": {"cubic_cell_side_angstrom": 15.183, "positions_angstrom": {"Sb": [[7.856, 11.02, 12.789], [0.831, 8.663, 2.495], [14.775, 3.408, 5.279], [9.322, 11.117, 7.325], [6.86, 9.121, 9.536], [10.283, 14.038, 13.119], [3.794, 12.153, 7.24], [15.15, 2.78, 9.447], [12.957, 7.395, 5.156], [2.617, 1.888, 6.533], [1.595, 13.253, 13.944], [11.295, 3.435, 11.054], [14.629, 11.09, 6.078], [13.321, 13.442, 10.446], [13.905, 4.878, 1.714], [7.838, 1.207, 10.937]], "Se": [[1.745, 10.853, 15.049], [7.738, 13.682, 12.473], [6.793, 10.283, 7.22], [10.348, 11.152, 13.739], [9.789, 1.547, 12.627], [12.858, 1.422, 10.529], [9.275, 11.678, 4.773], [1.845, 2.344, 4.147], [13.385, 2.672, 3.195], [1.501, 13.319, 7.828], [12.304, 12.004, 7.422], [8.929, 10.336, 10.497], [1.334, 15.005, 0.67], [10.743, 13.139, 10.709]], "Te": [[10.647, 0.578, 7.344], [13.471, 6.371, 12.445], [3.792, 2.142, 12.277], [5.197, 3.476, 6.094], [13.786, 10.935, 11.699], [3.384, 7.467, 1.716], [1.634, 13.682, 10.37], [8.388, 2.85, 1.268], [12.325, 8.893, 0.632], [2.282, 10.232, 5.14], [6.218, 4.764, 0.867], [3.848, 0.577, 0.867], [4.105, 5.411, 4.333], [12.069, 8.813, 9.014], [8.306, 6.788, 8.888], [5.155, 7.498, 5.777], [10.152, 13.721, 2.176], [5.418, 7.104, 12.46], [10.277, 8.381, 6.906], [10.57, 4.036, 3.98], [14.466, 8.476, 7.639], [5.662, 10.367, 3.343], [4.447, 13.83, 13.732], [13.306, 4.94, 9.198], [2.779, 3.515, 0.434], [0.359, 6.442, 4.23], [10.928, 0.897, 0.818], [8.295, 5.418, 4.842], [5.944, 1.842, 3.991], [9.218, 3.052, 9.107], [4.187, 13.936, 5.018], [2.291, 6.144, 14.509], [4.611, 11.384, 12.146], [3.754, 8.061, 10.272], [7.292, 14.131, 2.465], [11.154, 7.51, 13.457], [12.071, 4.576, 6.615], [0.889, 4.641, 12.299], [6.555, 0.222, 6.579], [10.05, 5.11, 14.617], [8.786, 1.36, 5.286], [14.824, 7.572, 0.023], [0.662, 2.419, 14.054], [1.763, 4.466, 7.67], [4.55, 1.954, 9.618], [6.357, 2.789, 13.097], [13.238, 10.035, 3.804], [6.948, 0.734, 0.093], [5.787, 12.04, 1.129], [7.736, 6.577, 2.349], [2.164, 12.852, 3.39], [1.291, 10.865, 10.955], [13.44, 15.017, 12.87], [8.235, 9.464, 3.832], [1.18, 7.795, 11.265], [13.686, 12.687, 14.783], [11.573, 6.416, 2.541], [13.208, 14.411, 1.82], [4.214, 4.763, 9.28], [7.807, 8.43, 14.751], [2.854, 8.225, 7.146], [6.881, 5.335, 10.885], [14.642, 1.173, 7.128], [14.939, 13.729, 4.415], [11.621, 13.73, 5.645], [4.07, 9.849, 14.479], [8.035, 14.076, 8.632], [12.359, 3.611, 14.656], [9.372, 10.317, 0.927], [5.252, 13.688, 9.365]]}}, "run_times": ["melt and quench on a learned NEP in LAMMPS, and an anneal on PET-MAD-S 1.6, 6 runs (100 atoms): 1,018 to 1,626 s each on 4 vCPUs (AMD EPYC).", "r²SCAN+rVV10 relaxation in VASP, 6 runs (100 atoms): 835 to 2,919 s each on 16 vCPUs (AMD EPYC, Intel Xeon).", "a step, with no result, 4 runs: 110 to 5,334 s each on 16 vCPUs (AMD EPYC, Intel Xeon).", "r²SCAN+rVV10 elastic constants in VASP, 5 runs (100 atoms): 1,240 to 1,670 s each on 16 vCPUs (AMD EPYC, Intel Xeon).", "HSE06 levels in VASP, 4 runs (100 atoms): 211 to 320 s each on 16 vCPUs (AMD EPYC).", "r²SCAN optical spectrum in VASP, 4 runs (100 atoms): 582 to 1,181 s each on 16 vCPUs (AMD EPYC, Intel Xeon).", "r²SCAN+rVV10 elastic constants in VASP, with no result: 456 s on 16 vCPUs (AMD EPYC)."]}